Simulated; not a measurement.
{"formula": "Sc2In4O9", "space_group": "P-3c1", "property": "point defect", "of": {"defect": "interstitial H"}, "method": {"name": "DD-RSH-CAM supercell at one k-point, with the atoms held where r²SCAN left them after a search in PBEsol, and corrected for its size", "program": "VASP 6.6.1, with our DFT code for the band gap and the permittivities, and pydefect 0.10.1 for the correction", "known_error": "Hydrogen's levels were 0.13 eV from measured ones on average in eight semiconductors, though in wide gaps it came out deep where a shallow state is also seen."}, "notes": ["Charges from +1 to −1 were calculated, in a supercell of 120 atoms whose images lie 10.9 Å apart. There, at one mean-value k-point, away from Γ, VASP relaxed twelve defect structures with PBEsol, and then, with r²SCAN, the best at each charge that the defect held. A relaxation stops, often at its first step in the second functional, once it is predicted to gain under 4 meV more in the first or 8 meV in the second, and that gain is counted. One that runs out of steps may have up to 50 meV left. The size correction (after Kumagai and Oba) uses a static permittivity of 13.3 to 15.8 by axis.", "Only its likeliest places were calculated, so a lower one may have been missed. Only the nearest neighbours are listed, so longer bonds may be left out.", "The remaining notes are on the crystal's structure and ground state.", "The gap in r²SCAN is typically 20 to 30% too narrow, by our tests."], "caution": "Some of these results are doubtful; see the notes after them.", "structure": {"cell": {"a": 5.441, "c": 14.524}, "sites": [["Sc", "4c", 0, 0, 0.1448], ["In", "4d", "1/3", "2/3", 0.0233], ["In", "4d", "1/3", "2/3", 0.3096], ["O", "6f", 0.2903, 0, 0.25], ["O", "12g", 0.0359, 0.3604, 0.9161]], "relaxed_in": "r²SCAN", "starting_structure": "a calculated one from the Alexandria database"}, "values": {"host_band_gap_eV": 5.05, "stable_charges": [1, -1], "further_charges_may_be_stable": true, "transition_levels": [{"charges": "+1/-1", "above_valence_band_eV": 4.99, "below_conduction_band_eV": 0.06}]}, "ground_state": {"method": "r²SCAN", "program": "our DFT code", "energy_above_hull_meV_per_atom": 41, "magnetic_order": "none"}, "notes_on_the_results": {"notes": ["VASP then ran DD-RSH-CAM on three of the defect's structures and on the perfect cell, with the atoms held. Those are the states that were stable in r²SCAN or might become so, and the hybrid hasn't tested any other charge. The valence-band top is the perfect cell's highest level, moved by r²SCAN's step from its k-point to the true top, and the gap of 5.1 eV is DD-RSH-CAM's by our DFT code. DD-RSH-CAM's share of exact exchange falls from 100% at short range to 23% at long range, which is the inverse of the crystal's electronic permittivity, and is half way between at 0.3 Å.", "As the Fermi level rises through the gap, the defect's charge goes from +1 to −1. (+1/−1) lies 4.99 eV above the valence-band top and 0.06 eV below the conduction-band bottom. It takes more than one electron at once, but there the charge 0 lies 0.04 eV higher by a hydrogen-like estimate, so near that a negative U isn't shown.", "Counting from the valence-band top, the study from r²SCAN's energies, in HSE06's gap of 4.0 eV, has (+1/−1) at 3.95 eV. That puts (+1/−1) 0.06 eV below HSE06's conduction-band bottom.", "At a charge of +1, it has 1 O at 1.00 Å. At a charge of −1, it has 2 In at 1.87 to 1.91 Å.", "The level (+1/−1) lies so near the conduction-band bottom that the charge −1 may not be stable. In our tests on nine oxides of Zn, Cd or main-group metals, DD-RSH-CAM's gap was always wider than the measured one, by 0.7 eV on average. So this gap may be too wide, and levels may lie nearer one edge or both than is given."]}, "run_times": {"this_property": ["Our DFT code, r²SCAN DFPT permittivity and Born charges with their ground state (30 atoms, 36 k-points, further k-points of its own for the field's response): 37 s on 16 vCPUs (AMD EPYC).", "Our DFT code, RPA@r²SCAN dielectric matrix at one q-point with its ground state (30 atoms, 4 k-points, 1,553 empty bands, 150 eV screening cutoff): 59 s on 16 vCPUs (AMD EPYC).", "Our DFT code, DD-RSH-CAM single point (30 atoms, 36 k-points): 61 s on 16 vCPUs (Intel Xeon 6975P-C).", "Our DFT code, DD-RSH-CAM's screened stand-in single point with band energies (30 atoms, 36 k-points, bands at 2 k-points): 2.9 min on 16 vCPUs (Intel Xeon).", "Our DFT code, r²SCAN single point (30 atoms, 36 k-points): 14 s on 4 vCPUs (Intel Xeon).", "Our DFT code, HSE06 single point with band energies (30 atoms, 36 k-points, bands at 2 k-points): 3.5 min on 16 vCPUs (Intel Xeon).", "Our DFT code, r²SCAN single point with band energies (30 atoms, 54 k-points, bands at 4 k-points): 11 s on 4 vCPUs (Intel Xeon 6975P-C).", "Our DFT code, r²SCAN DFPT Γ-point phonons, permittivity and Born charges with their ground state (30 atoms, 36 k-points, further k-points of its own for the field's response): 2.0 min on 16 vCPUs (Intel Xeon).", "pydefect, finite-size charge corrections, 20 runs: 2 to 5 s each on 4 vCPUs, summing to 54 s.", "Its runs, timed or not, include those on the perfect crystal, and the semilocal search for the defect's structures."]}}